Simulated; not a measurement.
{"formula": "Ca3NiSn3", "space_group": "C2/m", "property": "plasma frequency and Fermi velocity", "method": {"name": "r²SCAN", "program": "The DFT code and BoltzTraP2 26.3.1", "known_error": "In our tests on 28 metals, its plasma frequencies missed the measured ones by 13% in the median and were mostly too high, most of all in the magnets Fe and FeSn, at 1.7 and 2.6 times the measured."}, "notes": ["BoltzTraP2 interpolated the bands from 481 irreducible k-points. The sums over the Fermi surface are at 300 K, without spin–orbit coupling. The plasma frequency is Drude's, unscreened. All electrons are taken to have one mean free path λ, which isn't calculated. Correlations that make electrons heavier are left out."], "values": {"plasma_frequency_eV": 2.83, "rms_fermi_velocity_1e5_m_per_s": 4.67, "resistivity_times_mean_free_path_1e-16_ohm_m2": 30.7, "lowest_plasma_frequency_eV": 1.99, "highest_plasma_frequency_eV": 3.92, "resistivity_times_mean_free_path_along_best_axis_1e-16_ohm_m2": 16.6, "resistivity_times_mean_free_path_along_worst_axis_1e-16_ohm_m2": 59.2}, "structure": {"cell": {"a": 11.223, "b": 4.613, "c": 15.069, "beta": 110.06}, "sites": [["Ca", "4i", 0.0279, 0, 0.3876], ["Ca", "4i", 0.0946, 0, 0.917], ["Ca", "4i", 0.2444, 0, 0.2363], ["Ni", "4i", 0.2547, 0, 0.601], ["Sn", "4i", 0.3465, 0, 0.4586], ["Sn", "4i", 0.3812, 0, 0.9214], ["Sn", "4i", 0.4574, 0, 0.7537]], "relaxed_in": "r²SCAN", "starting_structure": "a calculated one from the Alexandria database"}, "ground_state": {"method": "r²SCAN", "program": "dft", "energy_above_hull_meV_per_atom": 0, "magnetic_order": "none"}, "notes_on_the_results": {"notes": ["The plasma frequency is 3.92 eV along b, 2.18 at 21° from [101] and 1.99 at 3° from [10−1], with a root mean square of 2.83. On their own k-mesh, these sums have 0.37 states per eV and atom at the Fermi level.", "The resistivity times λ is 16.6 × 10⁻¹⁶ Ω m² along b, 48.9 at 11° from [101] and 59.2 at 7° from [10−1], with a harmonic mean of 30.7."]}, "run_times": {"this_property": ["r²SCAN single point with band energies, 5 runs (14 atoms, 144 k-points): from 18 s (bands at 64 k-points) to 69 s (bands at 481 k-points) on 16 vCPUs (AMD EPYC), summing to 3.9 min.", "BoltzTraP2, band interpolation and Boltzmann transport, 3 runs (14 atoms): from 2 s (6 bands, 195 irreducible k-points) to 3 s (7 bands, 481 irreducible k-points) on 4 vCPUs (AMD EPYC), summing to 8 s.", "Together these used 62 vCPU-minutes."]}}